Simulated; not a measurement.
{"formula": "Ca3Ir3Zn", "space_group": "Cmcm", "property": "electric field gradients and quadrupole couplings", "method": {"name": "r²SCAN", "program": "dft", "known_error": "These runs use's own PAW data, which differ from the ground state's."}, "notes": ["The gradients are for atoms at rest. Vzz is the tensor's principal value of largest size. A coupling is the size of eQVzz/h, for the isotope's tabulated quadrupole moment Q (Stone, IAEA, INDC(NDS)-0833, 2021). A site's number counts its element's sites in the structure's order.", "Spin–orbit coupling is left out, which can move the gradients at and beside Ir. In our tests it moved some heavy elements' by next to nothing, and Bi's in Bi₂Se₃ by over half."], "caution": "Some of these results are doubtful; see the notes after them.", "values": {"sites": {"Ca1": {"Vzz_1e21_V_per_m2": 1.6, "asymmetry": 0.14, "isotope": "43Ca", "quadrupole_coupling_size_MHz": 1.58, "highest_NQR_line_MHz": 0.338}, "Ca2": {"Vzz_1e21_V_per_m2": -3.26, "asymmetry": 0.9, "isotope": "43Ca", "quadrupole_coupling_size_MHz": 3.21, "highest_NQR_line_MHz": 0.628}, "Ir1": {"Vzz_1e21_V_per_m2": -18.3, "asymmetry": 0.54, "Vzz_axis": "along b", "isotope": "191Ir", "quadrupole_coupling_size_MHz": 361, "highest_NQR_line_MHz": 189}, "Ir2": {"Vzz_1e21_V_per_m2": -22.9, "asymmetry": 0.7, "Vzz_axis": "towards a neighbouring Ir", "isotope": "191Ir", "quadrupole_coupling_size_MHz": 451, "highest_NQR_line_MHz": 243}, "Zn": {"Vzz_1e21_V_per_m2": 9.9, "asymmetry": 0.94, "isotope": "67Zn", "quadrupole_coupling_size_MHz": 29.2, "highest_NQR_line_MHz": 7.8}}}, "structure": {"cell": {"a": 4.354, "b": 10.401, "c": 13.251}, "sites": [["Ca", "4c", 0, 0.0132, 0.25], ["Ca", "8f", 0, 0.2763, 0.6069], ["Ir", "4c", 0, 0.321, 0.25], ["Ir", "8f", 0, 0.4343, 0.0868], ["Zn", "4a", 0, 0, 0]], "relaxed_in": "r²SCAN", "starting_structure": "a calculated one from the Alexandria database"}, "ground_state": {"method": "r²SCAN", "program": "dft", "energy_above_hull_meV_per_atom": 22, "magnetic_order": "none"}, "notes_on_the_results": {"notes": ["By Löwdin's projections in the DFT code, Ir1's d orbitals hold 8.14 electrons, and dxy + dx²−y² − (dxz + dyz)/2 − dz² is −0.23, with z along the axis of Vzz; Ir2's d orbitals hold 8.23 electrons, and dxy + dx²−y² − (dxz + dyz)/2 − dz² is +0.42, with z along the axis of Vzz. These counts move charge from anions to cations, so they compare only between sites with like neighbours, and to about 0.03 electron. A positive imbalance makes Vzz more positive, but uneven p orbitals, which aren't counted, often outweigh it.", "The gradient at Ir1 and Ir2 is less sure than the known error says.", "At Ca1, Ca2 and Zn, a coarser mesh of k-points may change the gradient by up to a quarter, or by 0.04 × 10²¹ V/m² where it is small.", "Where the asymmetry is near 1, Vzz's sign and axis say little."]}, "run_times": {"this_property": ["r²SCAN single point with electric field gradients (14 atoms, 648 k-points): 80 s on 4 vCPUs (Intel Xeon).", "r²SCAN single point with electric field gradients on a coarser k-mesh as a check (14 atoms, 324 k-points): 92 s on 4 vCPUs (Intel Xeon).", "r²SCAN single point (14 atoms, 324 k-points): 18 s on 16 vCPUs (AMD EPYC).", "Together these used 16 vCPU-minutes."]}}